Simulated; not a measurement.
{"formula": "Cu2MnS3", "space_group": "C2/m", "property": "Bader charges", "method": {"name": "r²SCAN, with Bader's analysis of the density", "program": "our DFT code", "known_error": "In our tests on over 100 crystals, our DFT code's and VASP's mean charges of an element differed by 0.01 e in the median, and by about 0.3 e at most, in perchlorates, where our DFT code's match a calculation with all the electrons."}, "notes": ["Sites are numbered by element in the order of the structure's list, and are given only where an element's atoms differ by 0.05 e or more.", "A Bader charge is not an oxidation state: in a salt it's usually smaller, and in an alloy it also counts how the atoms share the space.", "Our own script averages the atoms' charges, and gives any maximum of the density on a bond between two like atoms of a non-metal or metalloid to those atoms.", "Electrons between the atoms, as in an electride, count as an atom's unless the density has a maximum there.", "The remaining notes are on the crystal's structure and ground state.", "Without a U, r²SCAN can turn an insulating sulfide or selenide with moments into a metal, as r²SCAN did GaV₄S₈ in our tests, though most such metals had no gap in HSE06 either.", "r²SCAN can give a metal moments that are too large, or that the real one lacks, and can choose the wrong order."], "caution": "The crystal's structure or ground state is in some doubt; see the notes after the results.", "values": {"mean_charges_e": {"Cu": 0.56, "Mn": 1.28, "S": -0.8}, "charges_of_unlike_sites_e": {"Cu1": 0.6, "Cu2": 0.53, "S1": -0.8, "S2": -0.87, "S3": -0.74}, "mean_basin_volumes_Å3": {"Cu": 12.3, "Mn": 10.2, "S": 22.5}}, "structure": {"cell": {"a": 17.867, "b": 3.674, "c": 6.246, "beta": 92.62}, "sites": [["Cu", "4i", 0.0356, 0, 0.1824], ["Cu", "4i", 0.2925, 0, 0.5671], ["Mn", "4i", 0.3479, 0, 0.9716], ["S", "4i", 0.0914, 0, 0.8511], ["S", "4i", 0.2456, 0, 0.2199], ["S", "4i", 0.4161, 0, 0.658]], "relaxed_in": "r²SCAN", "starting_structure": "a calculated one from the Alexandria database"}, "ground_state": {"method": "r²SCAN", "program": "our DFT code", "energy_above_hull_meV_per_atom": 70, "magnetic_order": "ferromagnetic"}, "notes_on_the_results": {"notes": ["The remaining notes are on the crystal's structure and ground state.", "Another structure of this formula, one from Alexandria in space group Fdd2, lies 54 meV per atom below the crystal."]}, "run_times": {"this_property": ["Our DFT code, r²SCAN single point with Bader charges (12 atoms, 600 k-points, spin-polarised): 2.0 min on 16 vCPUs (Intel Xeon)."]}}